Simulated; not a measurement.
{"formula": "Li2GeSiS4", "space_group": "Pmn2_1", "property": "relaxed structure and formation energy", "method": {"name": "r²SCAN", "program": "dft", "known_error": "On compounds other than oxides and halides in our tests, it missed measured formation enthalpies by 0.06 eV per atom and volumes by 1.6% on average. Its competing phases and elements may have used any of our builds. Put on one zero, their energies agreed within 0.13 meV per atom in nine of ten, but about one magnetic run in fifty ended in another state."}, "notes": ["A learned potential took the relaxation's first steps, and DFT finished it. No distortion of lower symmetry was looked for, except any that an order of spins or orbitals brings, so the crystal may be unstable against one.", "The hull is built from a list of measured and predicted phases of these elements, in the same method. Most of those were relaxed by a learned potential and then loosely by DFT, which in a few left the potential's cell as it was.", "A label such as S1 counts that element's sites, in the structure's order.", "Our list of phases has no other structure of this formula, so none was compared.", "The gap in r²SCAN is typically 20 to 30% too narrow, by our tests."], "structure": {"cell": {"a": 8.799, "b": 6.378, "c": 5.806}, "sites": [["Li", "4b", 0.2469, 0.1842, 0], ["Ge", "2a", 0, 0.7151, 0.0104], ["Si", "2a", 0, 0.3431, 0.4819], ["S", "2a", 0, 0.3528, 0.1088], ["S", "2a", 0, 0.6645, 0.5949], ["S", "4b", 0.2028, 0.1926, 0.5815]], "relaxed_in": "r²SCAN", "before_relaxation": {"source": "a calculated one from the Alexandria database", "space_group": "Pmn2_1", "cell": {"a": 8.814, "b": 6.46, "c": 5.86}, "sites": [["Li", "4b", 0.2486, 0.1847, 0], ["Ge", "2a", 0, 0.7069, 0.0132], ["Si", "2a", 0, 0.3387, 0.4827], ["S", "2a", 0, 0.3438, 0.1107], ["S", "2a", 0, 0.6584, 0.5931], ["S", "4b", 0.2038, 0.1897, 0.5832]]}}, "values": {"formation_energy_eV_per_atom": -0.948, "energy_above_hull_meV_per_atom": 33, "cohesive_energy_eV_per_atom": 3.89, "band_gap_eV": 2.0, "gap_is_direct": false, "least_direct_gap_eV": 2.4, "density_g_per_cm3": 2.47, "volume_Å3_per_atom": 20.37, "magnetic_order": "none", "dimensions_of_bonding": 3, "is_polar": true, "nearest_neighbours_Å": {"Si–S": 2.11, "Ge–S": 2.38, "Li–S": 2.46}, "neighbours": {"Li": "4 S (1 at 2.46, 2 at 2.49 and 1 at 2.50 Å) [LiS₄, with angles of 96 to 124°]", "Ge": "4 S (1 at 2.38, 1 at 2.43 and 2 at 2.71 Å) [GeS₄, with angles of 96, 100 and 149°]", "Si": "4 S (2 at 2.11, 1 at 2.15 and 1 at 2.17 Å) [SiS₄ tetrahedron, angles 106 to 116°]", "S1": "1 Si at 2.17 Å, 1 Ge at 2.38 Å and 2 Li at 2.50 Å", "S2": "1 Si at 2.15 Å, 1 Ge at 2.43 Å and 2 Li at 2.49 Å", "S3": "1 Si at 2.11 Å, 2 Li at 2.46 and 2.49 Å and 1 Ge at 2.71 Å"}, "shortest_distances_of_other_pairs_Å": {"Ge–Si": 3.62, "Li–Ge": 3.67, "Li–Si": 3.68, "Li–Li": 3.73}, "lowest_mixture_of_other_formulas": [{"formula": "Li2GeS3", "space_group": "Cmc2_1", "share_of_atoms": 0.375, "formation_energy_eV_per_atom": -1.029, "structure_is_by_analogy": true}, {"formula": "Li2SiS3", "space_group": "Cmc2_1", "share_of_atoms": 0.375, "formation_energy_eV_per_atom": -1.208, "structure_is_from": "the Materials Project"}, {"formula": "SiS2", "space_group": "Ibam", "share_of_atoms": 0.188, "formation_energy_eV_per_atom": -0.759, "structure_is_from": "the Materials Project"}, {"formula": "Ge", "share_of_atoms": 0.062}], "energy_above_that_mixture_meV_per_atom": 33}, "notes_on_the_results": {"notes": ["Through its 4 S, Li shares corners with 4 Li (Li–S–Li 98 to 127°), 4 Ge and 4 Si. Through its 4 S, Ge shares corners with 8 Li and 4 Si. Through its 4 S, Si shares corners with 8 Li and 4 Ge.", "The formation energy is relative to bcc Li, diamond Ge, diamond Si and orthorhombic S₈.", "No moments survive from a start with parallel spins.", "The band gap is indirect, from the zone-boundary point k = (0.5, 0.5, 0.5) to the zone-boundary point k = (0, 0.5, 0). The least direct gap lies at the zone-boundary point k = (0.5, 0.5, 0.5). Here k is in the reciprocal axes of the conventional cell."]}, "run_times": {"relaxation_and_ground_state": ["The learned potential PET-MAD, first guess at the structure, which DFT may not use (16 atoms): 14 s on 4 vCPUs (AMD EPYC).", "r²SCAN single point, 2 runs (16 atoms): 13 s (120 k-points) and 14 s (36 k-points, spin-polarised) on 4 vCPUs (AMD EPYC).", "r²SCAN relaxation (16 atoms, 36 k-points, 7 steps): 15 s on 4 vCPUs (AMD EPYC).", "r²SCAN single point with band energies (16 atoms, 36 k-points, bands at 73 k-points): 15 s on 16 vCPUs (Intel Xeon).", "r²SCAN single point with band energies, 4 runs (16 atoms, 36 k-points): from 8 s (bands at 7 k-points) to 23 s (bands at 37 k-points) on 4 vCPUs (AMD EPYC), summing to 48 s.", "Together these used 11 vCPU-minutes."]}}